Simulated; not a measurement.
{"material": "amorphous SiO₂/largely crystalline HfO₂ with an oxide layer of 50% Ba and 50% La", "family": "dipole layers between amorphous silica and largely crystalline hafnia", "design": {"dopant": "Ba", "codopant": "La", "share": 50}, "added_cations_1e14_per_cm2": {"Ba": 3.63, "La": 3.63}, "method": "Learned potentials made this structure. NEP89 quenched the two films, and PET-MAD relaxed them, and then, with every mass set to 25 u, melted the middle of the stack at 5000 K, held it at 3200 K for 4.5 ps, cooled it to 1400 K in 9 ps and then to 100 K, and relaxed it. r²SCAN at 500 eV (PAW, Γ point, dipole correction) then relaxed it for up to 12 steps, towards 0.12 eV/Å. Atoms tagged 0 stayed where the potentials put them, and those tagged 2 moved as one body. The undoped stacks' and crystalline oxides' values were calculated beforehand in the DFT code, with the same PAW files. A threshold shift is the vacuum step of a blank, which is the same stack with a layer of HfO₂, less this stack's.", "check_against_measurements": "This method missed its check: for six elements, differences between mean shifts were 0.32 V off, where 0.25 was allowed and predicting no change gives 0.44. That supports a large change's direction, and not its size. The other quantities are unchecked. No measured shift was compared for Ba.", "limits": "There is no silicon channel, gate metal or fixed charge, and the layer was put at the interface by hand. The potentials have no explicit long-range electrostatics. PET-MAD's energies favour large dipoles more than r²SCAN's do, so it probably exaggerates differences between layers. The slab's free faces can set its gap. The melt's height is fixed by an assumed volume for each oxide, which the added thickness mostly repeats.", "note": "This is one small glass. Its step scatters from glass to glass by 0.6 to 1.2 V, depending on the layer, so only the mean of many is a prediction. A state's shares are as the DFT code divides it among the atoms, and another division would give other shares.", "zero_of_the_shifts": "The blank only adds HfO₂ to HfO₂, which should shift nothing, yet its vacuum step lies 0.26 ± 0.05 V from that of the stack with no layer, for an unknown cause. So the zero of these shifts is unsure by about that much, and those from the blank were mostly more negative than the measured ones.", "threshold_shift_of_all_cells_V": {"mean": -1.017, "standard_error": 0.071, "cells": 128, "mean_from_the_stack_with_no_layer": -0.752}, "r2SCAN": {"vacuum_step_hafnia_less_silica_eV": -1.076, "slab_gap_eV": 4.263, "highest_filled_state_shares": {"O": 0.94, "Si": 0.0, "Hf": 0.02, "La": 0.03, "Ba": 0.0}, "lowest_empty_state_shares": {"O": 0.41, "Si": 0.0, "Hf": 0.47, "La": 0.09, "Ba": 0.02}, "threshold_shift_V": -0.542, "largest_force_left_eV_per_angstrom": 0.091, "dopants": {"Ba": {"effective_coordination_number": 5.75, "oxygen_bond_angstrom": 2.725, "share_of_its_oxygens_on_Si": 0.85, "share_of_its_oxygens_on_Hf": 0.38}, "La": {"effective_coordination_number": 5.87, "oxygen_bond_angstrom": 2.459, "share_of_its_oxygens_on_Si": 0.64, "share_of_its_oxygens_on_Hf": 0.59}}, "Si_O_Si_bridges": 38, "oxygens_on_one_Si": 21, "O_O_bonds": 0}, "structure_from_the_learned_potentials": {"cell_angstrom": [10.5, 10.5, 30.0], "elements": "O O O O Si O Si O O O O O Si O O Si Si Si O Si Si O O O Si O Si O O Si O O O Si O O O O O Si Si O O Si O O O O O Si Si O O O O O O Si Si O Si O O O Si Si O O Si O O Si O O Hf Hf O O O O O O O O O Hf Hf O Hf O Hf Hf Hf Hf O O Hf O Hf O O O O O O O O Hf Hf O Hf Hf Hf O O O Hf O O O O O O Hf O Hf O O O O O O Hf Hf O O O Hf O O O O Hf Hf O O O O La O Ba La O O O O La Ba La Ba O Ba", "tags": "101100001101111010111001000011101101111100010001011101000000111001010010112112121122211212111222212212111212222211222221211211111212212111122212111111111111111111", "positions_angstrom": [[4.484, 8.563, 9.771], [8.443, 6.073, 7.999], [0.467, 3.473, 18.402], [2.458, 3.385, 13.189], [9.724, 2.888, 8.481], [2.887, 0.908, 8.185], [4.263, 3.494, 7.153], [10.034, 6.24, 5.99], [0.626, 8.702, 10.404], [0.549, 2.864, 11.462], [4.219, 4.968, 6.486], [9.149, 6.402, 10.576], [3.522, 1.797, 9.408], [8.782, 2.198, 17.68], [6.565, 1.207, 16.324], [7.697, 0.242, 6.01], [1.961, 2.292, 12.16], [8.454, 5.959, 6.366], [9.076, 4.877, 17.204], [5.483, 1.677, 15.14], [9.789, 3.412, 17.311], [3.634, 6.554, 8.348], [2.22, 6.694, 6.184], [8.774, 2.04, 12.354], [1.938, 1.7, 7.099], [7.77, 4.581, 5.776], [6.352, 8.117, 6.27], [4.83, 7.526, 6.126], [5.252, 4.002, 11.368], [4.185, 9.876, 10.629], [5.816, 6.385, 10.115], [3.028, 2.708, 6.397], [8.912, 8.731, 9.063], [8.749, 5.391, 9.424], [8.655, 2.882, 7.293], [9.176, 2.005, 9.724], [0.744, 8.258, 15.544], [0.314, 0.112, 18.464], [2.851, 2.227, 10.785], [9.842, 1.802, 11.213], [7.491, 9.409, 8.654], [9.236, 10.458, 5.567], [0.541, 7.594, 8.084], [1.19, 9.938, 11.648], [6.641, 9.567, 5.538], [3.904, 3.24, 8.745], [10.012, 4.357, 9.115], [6.966, 9.8, 10.109], [6.643, 8.289, 7.853], [4.275, 6.957, 9.832], [6.322, 5.067, 10.94], [6.09, 8.938, 15.555], [7.672, 0.173, 7.645], [8.77, 6.902, 13.807], [0.144, 10.117, 7.852], [0.609, 8.67, 5.683], [5.844, 3.1, 6.982], [0.024, 8.908, 8.932], [0.727, 7.261, 6.484], [7.322, 1.73, 5.458], [7.758, 5.569, 13.814], [4.433, 0.505, 14.782], [7.509, 4.454, 9.977], [1.306, 0.767, 5.927], [0.179, 10.134, 6.221], [1.612, 8.011, 14.151], [0.671, 2.4, 7.9], [6.981, 5.571, 12.389], [3.73, 6.478, 6.75], [7.495, 7.1, 5.724], [4.683, 0.726, 9.799], [7.357, 3.101, 6.365], [1.651, 0.796, 12.712], [4.522, 0.502, 18.216], [7.485, 7.164, 24.114], [0.724, 3.649, 20.38], [10.32, 0.26, 11.158], [8.633, 1.914, 24.541], [0.008, 3.12, 15.884], [8.959, 3.666, 22.729], [8.367, 9.898, 13.348], [6.4, 8.103, 13.24], [3.383, 5.41, 24.539], [0.985, 3.661, 22.536], [0.946, 8.914, 24.494], [1.131, 0.205, 20.4], [8.808, 0.918, 19.192], [8.634, 8.912, 24.542], [6.089, 7.008, 20.282], [6.234, 3.666, 22.529], [4.862, 9.228, 13.905], [5.826, 2.469, 17.85], [7.243, 5.888, 17.099], [7.485, 3.664, 24.115], [3.389, 8.918, 24.538], [6.192, 8.916, 24.483], [4.825, 8.916, 23.008], [9.964, 1.754, 20.696], [10.076, 8.915, 23.019], [3.388, 1.915, 24.538], [4.719, 2.832, 15.994], [3.704, 3.664, 22.721], [8.499, 9.538, 18.599], [10.141, 5.325, 20.875], [10.281, 9.081, 20.887], [3.709, 7.165, 22.729], [6.429, 2.128, 13.931], [4.824, 1.916, 23.008], [7.488, 0.163, 24.115], [0.944, 1.916, 24.496], [10.076, 1.915, 23.021], [2.238, 3.663, 24.118], [4.515, 0.178, 20.148], [8.559, 7.474, 16.525], [8.957, 7.167, 22.723], [6.188, 5.415, 24.486], [2.238, 7.164, 24.119], [6.235, 7.163, 22.527], [0.987, 7.167, 22.535], [4.988, 5.394, 20.796], [3.708, 0.167, 22.722], [4.103, 3.23, 18.514], [2.79, 9.783, 20.159], [2.243, 0.164, 24.12], [0.095, 7.431, 18.423], [9.905, 7.209, 20.214], [1.02, 8.836, 12.877], [2.1, 2.056, 20.32], [4.751, 1.978, 20.937], [0.94, 5.419, 24.487], [2.255, 4.802, 20.223], [8.63, 5.417, 24.538], [4.822, 5.414, 23.01], [3.852, 3.735, 20.36], [6.192, 1.917, 24.482], [7.996, 6.921, 19.996], [6.022, 7.078, 18.216], [7.897, 8.58, 14.734], [5.413, 8.889, 20.51], [8.961, 0.164, 22.729], [0.987, 0.163, 22.539], [6.236, 0.164, 22.529], [10.009, 8.949, 17.243], [10.072, 5.418, 23.014], [6.635, 4.229, 17.95], [8.867, 10.007, 15.924], [3.39, 6.469, 11.059], [1.464, 6.408, 13.817], [8.108, 8.368, 11.538], [3.222, 8.222, 14.295], [1.073, 5.695, 11.168], [6.368, 9.534, 17.668], [4.884, 10.022, 12.07], [8.78, 4.382, 14.146], [6.742, 5.743, 15.124], [2.602, 9.997, 10.82], [10.382, 5.682, 15.322], [6.492, 1.743, 11.334], [8.674, 1.617, 14.587], [4.157, 5.146, 13.461], [6.828, 1.152, 19.207], [2.395, 1.948, 16.908]]}, "structure_after_r2SCAN": {"cell_angstrom": [10.5, 10.5, 30.0], "elements": "O O O O Si O Si O O O O O Si O O Si Si Si O Si Si O O O Si O Si O O Si O O O Si O O O O O Si Si O O Si O O O O O Si Si O O O O O O Si Si O Si O O O Si Si O O Si O O Si O O Hf Hf O O O O O O O O O Hf Hf O Hf O Hf Hf Hf Hf O O Hf O Hf O O O O O O O O Hf Hf O Hf Hf Hf O O O Hf O O O O O O Hf O Hf O O O O O O Hf Hf O O O Hf O O O O Hf Hf O O O O La O Ba La O O O O La Ba La Ba O Ba", "tags": "101100001101111010111001000011101101111100010001011101000000111001010010112112121122211212111222212212111212222211222221211211111212212111122212111111111111111111", "positions_angstrom": [[4.522, 8.576, 9.736], [8.443, 6.073, 7.999], [0.577, 3.379, 18.372], [2.442, 3.422, 13.148], [9.724, 2.888, 8.481], [2.887, 0.908, 8.185], [4.263, 3.494, 7.153], [10.034, 6.24, 5.99], [0.59, 8.698, 10.419], [0.575, 2.84, 11.401], [4.219, 4.968, 6.486], [9.198, 6.412, 10.57], [3.542, 1.789, 9.397], [8.938, 2.138, 17.525], [6.66, 1.149, 16.245], [7.697, 0.242, 6.01], [1.984, 2.305, 12.13], [8.454, 5.959, 6.366], [9.225, 4.846, 17.15], [5.537, 1.622, 15.098], [9.938, 3.385, 17.238], [3.634, 6.554, 8.348], [2.22, 6.694, 6.184], [8.794, 2.029, 12.346], [1.938, 1.7, 7.099], [7.77, 4.581, 5.776], [6.352, 8.117, 6.27], [4.83, 7.526, 6.126], [5.247, 4.014, 11.329], [4.195, 9.878, 10.599], [5.826, 6.359, 10.042], [3.028, 2.708, 6.397], [8.918, 8.719, 9.021], [8.762, 5.404, 9.428], [8.655, 2.882, 7.293], [9.183, 1.987, 9.712], [0.867, 8.205, 15.496], [0.501, 0.042, 18.379], [2.902, 2.23, 10.783], [9.848, 1.795, 11.201], [7.491, 9.409, 8.654], [9.236, 10.458, 5.567], [0.541, 7.594, 8.084], [1.232, 9.956, 11.636], [6.641, 9.567, 5.538], [3.904, 3.24, 8.745], [10.012, 4.357, 9.115], [7.022, 9.804, 10.128], [6.643, 8.289, 7.853], [4.309, 6.973, 9.813], [6.328, 5.078, 10.914], [6.172, 8.882, 15.528], [7.672, 0.173, 7.645], [8.841, 6.88, 13.741], [0.144, 10.117, 7.852], [0.609, 8.67, 5.683], [5.844, 3.1, 6.982], [0.024, 8.908, 8.932], [0.727, 7.261, 6.484], [7.322, 1.73, 5.458], [7.802, 5.57, 13.757], [4.497, 0.438, 14.76], [7.536, 4.459, 9.984], [1.306, 0.767, 5.927], [0.179, 10.134, 6.221], [1.707, 7.98, 14.092], [0.671, 2.4, 7.9], [6.96, 5.572, 12.375], [3.73, 6.478, 6.75], [7.495, 7.1, 5.724], [4.708, 0.721, 9.766], [7.357, 3.101, 6.365], [1.697, 0.802, 12.668], [4.683, 0.437, 18.222], [7.685, 7.079, 24.066], [0.902, 3.565, 20.334], [10.325, 0.245, 11.171], [8.833, 1.83, 24.493], [0.175, 3.14, 15.814], [9.159, 3.581, 22.68], [8.547, 9.928, 13.42], [6.57, 8.206, 13.152], [3.583, 5.326, 24.491], [1.185, 3.577, 22.488], [1.146, 8.829, 24.446], [1.272, 0.101, 20.348], [8.988, 0.893, 19.088], [8.834, 8.828, 24.494], [6.251, 6.93, 20.236], [6.434, 3.582, 22.481], [4.958, 9.193, 13.864], [5.965, 2.407, 17.79], [7.384, 5.846, 17.056], [7.685, 3.58, 24.067], [3.589, 8.833, 24.49], [6.392, 8.831, 24.435], [5.025, 8.832, 22.96], [10.125, 1.662, 20.643], [10.276, 8.83, 22.971], [3.588, 1.83, 24.489], [4.79, 2.757, 15.982], [3.904, 3.58, 22.672], [8.671, 9.487, 18.605], [10.322, 5.237, 20.831], [10.472, 8.984, 20.847], [3.909, 7.08, 22.68], [6.455, 2.086, 13.88], [5.024, 1.832, 22.96], [7.688, 0.078, 24.067], [1.144, 1.831, 24.448], [10.276, 1.831, 22.972], [2.438, 3.578, 24.07], [4.651, 0.088, 20.143], [8.663, 7.445, 16.493], [9.157, 7.083, 22.675], [6.388, 5.331, 24.438], [2.438, 7.08, 24.071], [6.435, 7.078, 22.479], [1.187, 7.083, 22.486], [5.168, 5.31, 20.754], [3.908, 0.082, 22.673], [4.269, 3.181, 18.491], [2.93, 9.685, 20.127], [2.443, 0.079, 24.072], [0.23, 7.36, 18.389], [10.061, 7.118, 20.174], [1.094, 8.854, 12.864], [2.262, 1.958, 20.255], [4.933, 1.898, 20.893], [1.14, 5.334, 24.439], [2.424, 4.711, 20.157], [8.83, 5.332, 24.49], [5.022, 5.329, 22.962], [4.029, 3.658, 20.332], [6.392, 1.833, 24.434], [8.154, 6.801, 19.947], [6.176, 7.028, 18.188], [7.988, 8.546, 14.719], [5.58, 8.813, 20.47], [9.161, 0.08, 22.681], [1.187, 0.079, 22.491], [6.436, 0.079, 22.481], [10.152, 8.87, 17.201], [10.272, 5.333, 22.966], [6.782, 4.161, 17.842], [8.949, 9.952, 15.961], [3.436, 6.519, 11.062], [1.544, 6.393, 13.704], [8.397, 8.511, 11.525], [3.324, 8.16, 14.227], [1.152, 5.639, 11.05], [6.544, 9.467, 17.647], [4.845, 10.038, 12.056], [8.799, 4.355, 14.073], [6.823, 5.775, 15.09], [2.596, 9.985, 10.731], [10.492, 5.559, 15.162], [6.51, 1.77, 11.31], [8.715, 1.57, 14.604], [4.192, 5.163, 13.428], [7.027, 1.127, 19.122], [2.519, 1.806, 17.014]]}, "run_times": ["melt and quench of 2 cells with the learned potential PET-MAD, 64 runs (162 atoms): 1,986 to 5,332 s each on 4 vCPUs (AMD EPYC, Intel Xeon).", "r²SCAN relaxation, 128 runs (162 atoms): 138 to 1,000 s each on 16 vCPUs (AMD EPYC, Intel Xeon).", "HSE06 single point, 4 runs (162 atoms): 457 to 751 s each on 16 vCPUs (AMD EPYC)."]}